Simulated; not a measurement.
{"formula": "ScNi2Sn", "space_group": "P6_3/mmc", "property": "plasma frequency and Fermi velocity", "method": {"name": "r²SCAN", "program": "The DFT code and BoltzTraP2 26.3.1", "known_error": "In our tests on 28 metals, its plasma frequencies missed the measured ones by 13% in the median and were mostly too high, most of all in the magnets Fe and FeSn, at 1.7 and 2.6 times the measured."}, "notes": ["BoltzTraP2 interpolated the bands from 150 irreducible k-points. The sums over the Fermi surface are at 300 K, without spin–orbit coupling. The plasma frequency is Drude's, unscreened. All electrons are taken to have one mean free path λ, which isn't calculated. Correlations that make electrons heavier are left out."], "caution": "The crystal's structure or ground state is in some doubt; see the notes after the results.", "values": {"plasma_frequency_eV": 4.26, "rms_fermi_velocity_1e5_m_per_s": 4.38, "resistivity_times_mean_free_path_1e-16_ohm_m2": 12.5, "lowest_plasma_frequency_eV": 3.0, "highest_plasma_frequency_eV": 4.77, "resistivity_times_mean_free_path_along_best_axis_1e-16_ohm_m2": 10.2, "resistivity_times_mean_free_path_along_worst_axis_1e-16_ohm_m2": 21.9}, "structure": {"cell": {"a": 4.235, "c": 8.125}, "sites": [["Sc", "2c", "1/3", "2/3", 0.25], ["Ni", "4f", "1/3", "2/3", 0.5889], ["Sn", "2a", 0, 0, 0]], "relaxed_in": "r²SCAN", "starting_structure": "a calculated one from the Open Quantum Materials Database"}, "ground_state": {"method": "r²SCAN", "program": "dft", "energy_above_hull_meV_per_atom": 16, "magnetic_order": "none"}, "notes_on_the_results": {"notes": ["The plasma frequency is 4.77 eV in the ab plane and 3.00 along c, with a root mean square of 4.26. On their own k-mesh, these sums have 0.57 states per eV and atom at the Fermi level.", "The resistivity times λ is 10.2 × 10⁻¹⁶ Ω m² in the ab plane and 21.9 along c, with a harmonic mean of 12.5.", "The remaining notes are on the crystal's structure and ground state.", "Another structure of this formula, a measured one (COD 1522180) in space group Fm-3m, lies 11 meV per atom below the crystal."]}, "run_times": {"this_property": ["r²SCAN single point with band energies, 2 runs (8 atoms, 405 k-points): 13 s (bands at 64 k-points) and 18 s (bands at 150 k-points) on 4 vCPUs (AMD EPYC).", "r²SCAN single point with band energies (8 atoms, 405 k-points, bands at 320 k-points): 12 s on 16 vCPUs (AMD EPYC).", "BoltzTraP2, band interpolation and Boltzmann transport, 2 runs (8 atoms, 7 bands): 6 s (64 irreducible k-points) and 6 s (150 irreducible k-points) on 4 vCPUs (AMD EPYC).", "Together these used 6.1 vCPU-minutes."]}}